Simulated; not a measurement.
{"formula": "SrNiPdZn", "space_group": "R3m", "property": "Bader charges", "method": {"name": "r²SCAN, with Bader's analysis of the density", "program": "our DFT code", "known_error": "In our tests on over 100 crystals, our DFT code's and VASP's mean charges of an element differed by 0.01 e in the median, and by about 0.3 e at most, in perchlorates, where our DFT code's match a calculation with all the electrons."}, "notes": ["A Bader charge is not an oxidation state: in a salt it's usually smaller, and in an alloy it also counts how the atoms share the space.", "Our own script averages the atoms' charges, and gives any maximum of the density on a bond between two like atoms of a non-metal or metalloid to those atoms.", "Electrons between the atoms, as in an electride, count as an atom's unless the density has a maximum there."], "values": {"mean_charges_e": {"Sr": 1.36, "Ni": -0.44, "Pd": -0.92, "Zn": 0.0}, "mean_basin_volumes_Å3": {"Sr": 20.8, "Ni": 19.0, "Pd": 24.6, "Zn": 18.3}}, "structure": {"cell": {"a": 4.286, "c": 15.602}, "sites": [["Sr", "3a", 0, 0, 0], ["Ni", "3a", 0, 0, 0.1869], ["Pd", "3a", 0, 0, 0.8072], ["Zn", "3a", 0, 0, 0.5055]], "relaxed_in": "r²SCAN", "starting_structure": "a calculated one from the Alexandria database"}, "ground_state": {"method": "r²SCAN", "program": "our DFT code", "energy_above_hull_meV_per_atom": 72, "magnetic_order": "none"}, "run_times": {"this_property": ["Our DFT code, r²SCAN single point with Bader charges (4 atoms, 2,560 k-points): 31 s on 4 vCPUs (AMD EPYC)."]}}